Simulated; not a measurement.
{"formula": "Cs2AgAuH6", "space_group": "I4/mmm", "property": "relaxed structure and formation energy", "method": {"name": "r²SCAN", "program": "dft", "known_error": "On compounds other than oxides and halides in our tests, it missed measured formation enthalpies by 0.06 eV per atom and volumes by 1.6% on average. Its competing phases and elements may have used any of our builds. Put on one zero, their energies agreed within 0.13 meV per atom in nine of ten, but about one magnetic run in fifty ended in another state."}, "notes": ["A learned potential took the relaxation's first steps, and DFT finished it. No distortion of lower symmetry was looked for, except any that an order of spins or orbitals brings, so the crystal may be unstable against one.", "The values with spin–orbit coupling rest on a further run, with no atom moved. All the others leave it out.", "The hull is built from a list of measured and predicted phases of these elements, in the same method. Most of those were relaxed by a learned potential and then loosely by DFT, which in a few left the potential's cell as it was.", "In our tests the cohesive energies of 22 transition metals missed by 0.4 eV per atom on average, and a compound carries its elements' errors in proportion.", "The formation energy leaves out zero-point energy, which matters with so much hydrogen.", "A label such as H1 counts that element's sites, in the structure's order.", "The formation energy is relative to bcc Cs, fcc Ag, fcc Au and H₂ molecules.", "Our list of phases has no other structure of this formula, so none was compared.", "The gap in r²SCAN is typically 20 to 30% too narrow, by our tests."], "structure": {"cell": {"a": 6.289, "c": 9.523}, "sites": [["Cs", "4d", 0, 0.5, 0.25], ["Ag", "2a", 0, 0, 0], ["Au", "2b", 0, 0, 0.5], ["H", "4e", 0, 0, 0.1778], ["H", "8h", 0.3155, 0.3155, 0]], "relaxed_in": "r²SCAN", "before_relaxation": {"source": "a calculated one, made by putting other elements into a structure from the Materials Project or the Crystallography Open Database and relaxing it with the learned potential PET-OMat", "space_group": "I4/mmm", "cell": {"a": 6.353, "c": 9.79}, "sites": [["Cs", "4d", 0, 0.5, 0.25], ["Ag", "2a", 0, 0, 0], ["Au", "2b", 0, 0, 0.5], ["H", "4e", 0, 0, 0.1739], ["H", "8h", 0.3158, 0.3158, 0]]}}, "values": {"formation_energy_eV_per_atom": -0.182, "energy_above_hull_meV_per_atom": 6, "cohesive_energy_eV_per_atom": 2.35, "band_gap_eV": 2.68, "gap_is_direct": false, "least_direct_gap_eV": 2.84, "density_g_per_cm3": 5.09, "volume_Å3_per_atom": 18.83, "magnetic_order": "none", "formation_energy_with_spin_orbit_eV_per_atom": -0.191, "band_gap_with_spin_orbit_eV": 2.68, "least_direct_gap_with_spin_orbit_eV": 2.85, "dimensions_of_bonding": 3, "is_polar": false, "nearest_neighbours_Å": {"Au–H": 1.64, "Ag–H": 1.69, "Cs–H": 3.22}, "neighbours": {"Cs": "12 H (4 at 3.22 and 8 at 3.31 Å)", "Ag": "2 H at 1.69 Å (180° apart)", "Au": "4 H at 1.64 Å [AuH₄ square]", "H1": "1 Ag at 1.69 Å and 4 Cs at 3.22 Å", "H2": "1 Au at 1.64 Å and 4 Cs at 3.31 Å"}, "shortest_distances_of_other_pairs_Å": {"Cs–Ag": 3.94, "Cs–Au": 3.94}, "lowest_mixture_of_other_formulas": [{"formula": "CsAuH2", "space_group": "I4/mcm", "share_of_atoms": 0.4, "formation_energy_eV_per_atom": -0.33, "structure_is_from": "our own calculations"}, {"formula": "Cs2AgH3", "space_group": "P2_1/c", "share_of_atoms": 0.3, "formation_energy_eV_per_atom": -0.187, "structure_is_from": "our own calculations"}, {"formula": "H2", "share_of_atoms": 0.25}, {"formula": "Ag", "share_of_atoms": 0.05}], "energy_above_that_mixture_meV_per_atom": 6}, "notes_on_the_results": {"notes": ["No moments survive from a start with parallel spins.", "The band gap is indirect, from a point near k = (0.4, 0, 0) to a point near k = (0.29, 0.29, 0.48). The least direct gap lies at a point near k = (0.45, 0, 0.05). Here k is in the reciprocal axes of the conventional cell."]}, "run_times": {"relaxation_and_ground_state": ["The learned potential PET-MAD, first guess at the structure, which DFT may not use (10 atoms): 12 s on 4 vCPUs (AMD EPYC).", "r²SCAN single point, 3 runs (10 atoms): from 4 s (32 k-points) to 8 s (200 k-points) on 4 vCPUs (AMD EPYC), summing to 18 s.", "r²SCAN relaxation (10 atoms, 75 k-points, 6 steps): 9 s on 4 vCPUs (AMD EPYC).", "r²SCAN single point with band energies, 3 runs (10 atoms, 75 k-points): from 5 s (bands at 11 k-points) to 9 s (bands at 61 k-points) on 4 vCPUs (AMD EPYC), summing to 22 s.", "r²SCAN+SOC single point with band energies (10 atoms, 32 k-points, bands at 13 k-points): 9 s on 4 vCPUs (AMD EPYC).", "Together these used 4.7 vCPU-minutes."]}}